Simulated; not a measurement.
{"material": "amorphous C₇₈H₁₄Si₈ at 2.128 g/cm³", "family": "covalent amorphous films", "design": {"base": "C", "second": "H", "second_percent": 14, "third": "Si", "third_percent": 8, "fourth": null, "fourth_percent": 0, "packing": 72}, "nominal_atomic_percent": {"C": 78.0, "H": 14.0, "Si": 8.0}, "method": "Learned potentials (NEPs) cooled 6 melts of about 113 atoms (starting temperature 4000 K) at 140 K/ps, at the design's density. Of several coolings of each, the amorphous one of lowest energy was annealed by the learned potential PET-MAD. The amorphous ones were 4 from NEP89. r²SCAN+rVV10 then relaxed each glass's atoms at 0 K. Springs hindered gas molecules from forming while it was hot, and where there is Si they also hinder any O from bonding to C or H. The density is an input. So fast a quench leaves far more dangling bonds than a real film has, and the composition may really crystallise or unmix. VASP then calculated the cells in r²SCAN+rVV10 at one k-point, without spin. A cell counts as relaxed if no force is over 0.15 eV/Å. A learned potential proposes how the ions follow a strain or a field, and directions in which it slides are pinned. That can leave one cell's modulus a fifth too high. The moduli are Voigt's averages, an upper bound. Neighbours are counted within 0.4 Å of the sum of their covalent radii but not across four-membered rings, and their means are over the atoms other than hydrogen. The mean bond length averages each kind of bond's median, and leaves out bonds to hydrogen. The formation energy is from the elements' crystals and molecules, whose runs had their own cutoff and k-meshes, with no correction. The electrons' responses are plain r²SCAN's. The spectrum is of independent electrons on a finer mesh, with the empty bands raised by HSE06's shift. The index is at 633 nm, from ε∞ in a finite field, with that spectrum's dispersion. A defect's absorption can pull a cell's index below √ε∞.", "check_against_measurements": {"summary": "Against measurements on deposited films, at their measured densities, this method's mean error, and its root-mean-square error in a change, were: Young's modulus 15% high and 31% (9 cases, and 4 with no value); index 31% high and 76% (10 cases, and 7 with no value); dielectric constant κ 4% low and 23% (13 cases, and 1 with no value). Over amorphous materials of all sorts, they were 1% high and 2% for 50 bond lengths, and 1% high and 13% for 53 coordination numbers. The index did no better than predicting no change. No formation energy or thermal conductivity was compared.", "properties": {"Young's modulus": {"bar": "missed, with an error in a change of 31%, against a bar of 22% and 143% for predicting no change", "least_change_taken_as_resolved": "37%"}, "dielectric constant κ": {"bar": "missed, with an error in a change of 23%, against a bar of 15% and 40% for predicting no change", "least_change_taken_as_resolved": "27%"}, "mean bond length": {"bar": "missed, with an error in a change of 2.7% among films, against a bar of 2% and 22% for predicting no change", "least_change_taken_as_resolved": "4%"}, "mean coordination number": {"bar": "missed, with an error in a change of 13% (15% among films), against a bar of 10% and 69% for predicting no change", "least_change_taken_as_resolved": "17%"}}, "failed": {"refractive index": "an error in a change of 76%, against a bar of 3.5% and 18% for predicting no change"}}, "density_g_per_cm3": {"mean": 2.128, "standard_error": 0.0, "cells": 4}, "youngs_modulus_gpa": {"mean": 191.24, "standard_error": 9.251, "cells": 4}, "mean_coordination": {"mean": 3.213, "standard_error": 0.018, "cells": 4}, "mean_bond_length_angstrom": {"mean": 1.541, "standard_error": 0.002, "cells": 4}, "formation_energy_ev_per_atom": {"mean": 0.408, "standard_error": 0.009, "cells": 4}, "pressure_gpa": {"mean": 0.848, "standard_error": 0.796, "cells": 4}, "reuss_lower_bound_on_youngs_modulus_gpa": 149.133, "neighbours": {"C": {"C": {"number": 2.703, "median_distance_angstrom": 1.436}, "H": {"number": 0.178, "median_distance_angstrom": 1.09}, "Si": {"number": 0.266, "median_distance_angstrom": 1.89}}, "H": {"C": {"number": 0.984, "median_distance_angstrom": 1.09}}, "Si": {"C": {"number": 2.611, "median_distance_angstrom": 1.89}, "H": {"number": 0.028, "median_distance_angstrom": 1.486}, "Si": {"number": 1.222, "median_distance_angstrom": 2.309}}}, "notes_on_the_results": {"remarks": ["2 of the 6 melts ended with crystallites or stacked layers, and are left out.", "Cell 1 gave no response to a field. The electrons didn't reach self-consistency.", "Cell 2 gave no response to a field. Its gap in r²SCAN is under 0.25 eV, which is too narrow for a finite field.", "Cell 4 gave no response to a field. Its gap in r²SCAN is under 0.25 eV, which is too narrow for a finite field.", "HSE06's highest filled and lowest empty levels at Γ, which may be a defect's, lie 0.59, 0.36, 0.28 eV apart in the cells. It puts the six levels on each side of the gap 0.49 eV further apart, on average, than r²SCAN does."]}, "run_times": ["melt and quenches on learned NEPs in LAMMPS, and an anneal on PET-MAD-S 1.6, 6 runs (113 to 114 atoms): 3,623 to 3,781 s each on 4 vCPUs (Intel Xeon).", "r²SCAN+rVV10 relaxation in VASP, 4 runs (113 to 114 atoms): 300 to 638 s each on 16 vCPUs (AMD EPYC, Intel Xeon).", "a step, with no result, 3 runs: 35 to 5,634 s each on 16 vCPUs (AMD EPYC, Intel Xeon).", "r²SCAN+rVV10 elastic constants in VASP, 4 runs (113 to 114 atoms): 606 to 1,197 s each on 16 vCPUs (AMD EPYC, Intel Xeon).", "HSE06 levels in VASP, 3 runs (113 atoms): 100 to 206 s each on 16 vCPUs (AMD EPYC).", "r²SCAN optical spectrum in VASP, 3 runs (113 atoms): 479 to 588 s each on 16 vCPUs (AMD EPYC)."]}